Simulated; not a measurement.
{"formula": "CaZn(SO4)2", "space_group": "C2/m", "property": "band gap", "method": {"name": "HSE06, without phonons or spin–orbit coupling, but for the values that name the coupling", "program": "dft"}, "notes": ["Coordinates of k are in the reciprocal axes of the conventional cell."], "values": {"band_gap_eV": 7.09, "gap_type": "indirect", "valence_top_at": "zone-boundary point k = (1, 0, 0)", "conduction_bottom_at": "Γ", "least_direct_gap_eV": 7.23, "least_direct_gap_at": "Γ", "band_gap_with_spin_orbit_eV": 7.09}, "structure": {"cell": {"a": 7.987, "b": 5.249, "c": 7.062, "beta": 92.79}, "sites": [["Ca", "2a", 0, 0, 0], ["Zn", "2c", 0, 0, 0.5], ["S", "4i", 0.3626, 0, 0.7288], ["O", "4i", 0.2468, 0, 0.5628], ["O", "4i", 0.2806, 0, 0.9106], ["O", "8j", 0.0287, 0.2682, 0.276]], "relaxed_in": "r²SCAN", "starting_structure": "a calculated one, made by putting other elements into a structure from the Materials Project or the Crystallography Open Database and relaxing it with the learned potential PET-OMat"}, "ground_state": {"method": "r²SCAN", "program": "dft", "energy_above_hull_meV_per_atom": 16, "band_gap_eV": 5.78, "magnetic_order": "none"}, "notes_on_the_results": {"notes": ["Spin–orbit coupling doesn't change the gap in r²SCAN on this structure, and so is taken not to change HSE06's."], "on_the_method": {"known_error": "In our tests on 19 crystals other than halides to which it gave over 6 eV, HSE06 missed the measured gap, mostly an edge of absorption, by 0.65 eV on average, and was usually too narrow."}}, "run_times": {"this_property": ["HSE06 single point with band energies (12 atoms, 48 k-points, bands at 4 k-points): 12 s on 16 vCPUs (AMD EPYC).", "r²SCAN+SOC single point with band energies (12 atoms, 60 k-points, with a search for the band edges over many further k-points): 15 s on 16 vCPUs (AMD EPYC).", "Together these used 7.2 vCPU-minutes.", "Of these, the runs added for a study of the band edges with spin–orbit coupling (methods run: r²SCAN+SOC) used 4.0 vCPU-minutes.", "A calculation may also rest on runs that weren't added for it."]}}